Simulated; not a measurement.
{"formula": "RbHg2TcBr8", "space_group": "P-1", "property": "Bader charges", "method": {"name": "r²SCAN+rVV10, with Bader's analysis of the density", "program": "our DFT code", "known_error": "In our tests on over 100 crystals, our DFT code's and VASP's mean charges of an element differed by 0.01 e in the median, and by about 0.3 e at most, in perchlorates, where our DFT code's match a calculation with all the electrons."}, "notes": ["Sites are numbered by element in the order of the structure's list, and are given only where an element's atoms differ by 0.05 e or more.", "A Bader charge is not an oxidation state: in a salt it's usually smaller, and in an alloy it also counts how the atoms share the space.", "Our own script averages the atoms' charges, and gives any maximum of the density on a bond between two like atoms of a non-metal or metalloid to those atoms.", "The values leave out spin–orbit coupling.", "The remaining notes are on the crystal's structure and ground state.", "Without a U, the gap in r²SCAN+rVV10 of a compound with moments on an open d shell can be several times too narrow.", "r²SCAN+rVV10 can choose the wrong magnetic order, or give one to a crystal that really has none."], "caution": "The crystal's structure or ground state is in some doubt; see the notes after the results.", "values": {"mean_charges_e": {"Rb": 0.87, "Hg": 0.7, "Tc": 1.24, "Br": -0.44}, "charges_of_unlike_sites_e": {"Br1": -0.47, "Br2": -0.44, "Br3": -0.37, "Br4": -0.47}, "mean_basin_volumes_Å3": {"Rb": 29.9, "Hg": 23.5, "Tc": 14.4, "Br": 34.9}}, "structure": {"cell": {"a": 6.71, "b": 6.743, "c": 8.776, "alpha": 72.88, "beta": 82.39, "gamma": 81.12}, "sites": [["Rb", "1a", 0, 0, 0], ["Hg", "2i", 0.4969, 0.548, 0.2229], ["Tc", "1g", 0, 0.5, 0.5], ["Br", "2i", 0.0754, 0.5329, 0.7691], ["Br", "2i", 0.1855, 0.8092, 0.3561], ["Br", "2i", 0.329, 0.2719, 0.4833], ["Br", "2i", 0.5026, 0.7898, 0.9225]], "relaxed_in": "r²SCAN+rVV10", "starting_structure": "a calculated one from the Alexandria database"}, "ground_state": {"method": "r²SCAN+rVV10", "program": "our DFT code", "energy_above_hull_meV_per_atom": 62, "magnetic_order": "antiferromagnetic", "kind_of_order_is_decided_in_this_method": false}, "notes_on_the_results": {"notes": ["The remaining notes are on the crystal's structure and ground state.", "The crystal's relaxation moved far from the starting structure.", "Started from a learned potential's guess instead, DFT relaxes the crystal into another form, with space group P-1 and 29.65 Å³ per atom, which is 7 meV per atom lower, and which the energy above the hull doesn't count.", "The magnetic order is undecided, since the lowest states are too close to rank with confidence.", "The gap depends on the order: in r²SCAN+rVV10 and on the same k-points, another state, with a net moment of 2.0 μB per formula unit, has a gap that is 0.05 eV narrower."]}, "run_times": {"this_property": ["Our DFT code, r²SCAN+rVV10 single point with Bader charges (24 atoms, 60 k-points, spin-polarised): 36 s on 16 vCPUs (AMD EPYC)."]}}